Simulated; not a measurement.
{"formula": "Ba8IrAgAu2", "space_group": "P2/m", "property": "Mössbauer parameters", "of": {"nucleus": "193Ir"}, "method": {"name": "r²SCAN", "program": "dft", "known_error": "These runs use's own PAW data, which differ from the ground state's."}, "notes": ["Spin–orbit coupling is left out, which can move the gradients at and beside Ir and Au. In our tests it moved some heavy elements' by next to nothing, and Bi's in Bi₂Se₃ by over half."], "structure": {"cell": {"a": 7.662, "b": 9.625, "c": 7.752, "beta": 90.09}, "sites": [["Ba", "2m", 0.2723, 0, 0.7065], ["Ba", "2n", 0.2942, 0.5, 0.6835], ["Ba", "4o", 0.2052, 0.2293, 0.1847], ["Ir", "1a", 0, 0, 0], ["Ag", "1b", 0, 0.5, 0], ["Au", "2l", 0.5, 0.2443, 0.5]], "relaxed_in": "r²SCAN", "starting_structure": "a calculated one from the Alexandria database"}, "values": {"sites": {"Ir": {"isomer_shift_mm_per_s": 3.14, "quadrupole_splitting_mm_per_s": 0.25, "Vzz_1e21_V_per_m2": 1.59, "asymmetry": 0.51, "Vzz_axis": "along b"}}}, "ground_state": {"method": "r²SCAN", "program": "dft", "energy_above_hull_meV_per_atom": null, "magnetic_order": "none"}, "notes_on_the_results": {"notes": ["The parameters are for atoms at rest. Velocities are for the γ ray of 73 keV. The splitting has the sign of eQVzz, for the ground level's tabulated quadrupole moment Q of +751 mb (Stone, IAEA, INDC(NDS)-0833, 2021).", "At Ir, a coarser mesh of k-points changes the quadrupole splitting by 0.03 mm/s.", "By Löwdin's projections in the DFT code, Ir's d orbitals hold 8.34 electrons, and dxy + dx²−y² − (dxz + dyz)/2 − dz² is −0.01, with z along the axis of Vzz. These counts move charge from anions to cations, so they compare only between sites with like neighbours, and to about 0.03 electron. A positive imbalance makes Vzz more positive, but uneven p orbitals, which aren't counted, often outweigh it.", "The isomer shift is against Ir metal, from the density at the nucleus by a straight line that is fitted to the measured shifts of 7 sites. So few sites make the known error itself unsure, and five of them are complex ions, which we calculated in salts of our own choice.", "The remaining notes are on the crystal's structure and ground state.", "We don't give the energy above the hull, which is in doubt."]}, "run_times": {"this_property": ["r²SCAN single point with electric field gradients (12 atoms, 320 k-points): 2.4 min on 4 vCPUs (Intel Xeon).", "r²SCAN single point with electric field gradients on a coarser k-mesh as a check (12 atoms, 160 k-points): 48 s on 4 vCPUs (Intel Xeon).", "r²SCAN single point (12 atoms, 160 k-points): 27 s on 16 vCPUs (Intel Xeon).", "Together these used 20 vCPU-minutes."]}}